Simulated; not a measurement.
{"material": "amorphous SiO₂/largely crystalline HfO₂ with an oxide layer of 75% Ge and 25% Gd", "family": "dipole layers between amorphous silica and largely crystalline hafnia", "design": {"dopant": "Gd", "codopant": "Ge", "share": 75}, "added_cations_1e14_per_cm2": {"Gd": 1.81, "Ge": 5.44}, "method": "Learned potentials made this structure. NEP89 quenched the two films, and PET-MAD relaxed them, and then, with every mass set to 25 u, melted the middle of the stack at 5000 K, held it at 3200 K for 4.5 ps, cooled it to 1400 K in 9 ps and then to 100 K, and relaxed it. r²SCAN in VASP at 420 eV (PAW, Γ point, dipole correction) then relaxed it for up to 12 steps, towards 0.12 eV/Å. Atoms tagged 0 stayed where the potentials put them, and those tagged 2 moved as one body. A threshold shift is the vacuum step of a blank, which is the same stack with a layer of HfO₂, less this stack's. The learned potential is poor for open 4f shells, so it melted Y in place of Gd, and only the DFT relaxation tells the two apart. There Gd is trivalent, with its 4f electrons held in the core, so their levels are left out of the gap. Our DFT code has no PAW file of Eu, Gd or Yb with 4f in the core, so VASP calculated these cells. The undoped ones are our DFT code's.", "check_against_measurements": "This method missed its check: for six elements, differences between mean shifts were 0.32 V off, where 0.25 was allowed and predicting no change gives 0.44. That supports a large change's direction, and not its size. The other quantities are unchecked. Measured with Gd alone, in other stacks: about −0.35 V from a cap of unknown dose, though +0.11 V without the gate's silicon overlayer (Caraveo-Frescas et al., Applied Physics Letters, 2012). No measured shift was compared for Ge.", "limits": "There is no silicon channel, gate metal or fixed charge, and the layer was put at the interface by hand. The potentials have no explicit long-range electrostatics. PET-MAD's energies favour large dipoles more than r²SCAN's do, so it probably exaggerates differences between layers. The slab's free faces can set its gap. The melt's height is fixed by an assumed volume for each oxide, which the added thickness mostly repeats.", "note": "This is one small glass. Its step scatters from glass to glass by 0.6 to 1.2 V, depending on the layer, so only the mean of many is a prediction. A state's shares are of its weight inside VASP's PAW spheres, and another division would give other shares.", "zero_of_the_shifts": "The blank only adds HfO₂ to HfO₂, which should shift nothing, yet its vacuum step lies 0.26 ± 0.05 V from that of the stack with no layer, for an unknown cause. So the zero of these shifts is unsure by about that much, and those from the blank were mostly more negative than the measured ones. This layer's mean shift is negative from the blank and positive from the stack with no layer, so the calculation doesn't show which way it moves a threshold.", "threshold_shift_of_all_cells_V": {"mean": -0.176, "standard_error": 0.08, "cells": 125, "mean_from_the_stack_with_no_layer": 0.092}, "r2SCAN": {"vacuum_step_hafnia_less_silica_eV": 0.069, "slab_gap_eV": 3.801, "highest_filled_state_shares": {"O": 0.93, "Si": 0.0, "Hf": 0.06, "Ge": 0.01, "Gd": 0.0}, "lowest_empty_state_shares": {"O": 0.49, "Si": 0.19, "Hf": 0.09, "Ge": 0.17, "Gd": 0.06}, "threshold_shift_V": -1.859, "largest_force_left_eV_per_angstrom": 0.206, "dopants": {"Gd": {"effective_coordination_number": 4.43, "oxygen_bond_angstrom": 2.251, "share_of_its_oxygens_on_Si": 0.43, "share_of_its_oxygens_on_Hf": 0.14}, "Ge": {"effective_coordination_number": 4.06, "oxygen_bond_angstrom": 1.768, "share_of_its_oxygens_on_Si": 0.2, "share_of_its_oxygens_on_Hf": 0.5}}, "Si_O_Si_bridges": 44, "oxygens_on_one_Si": 7, "O_O_bonds": 0}, "structure_from_the_learned_potentials": {"cell_angstrom": [10.5, 10.5, 29.0], "elements": "O O Si O Si O Si O O O O Si O Si O O Si O O O O O O Si O O O O Si O O O Si Si Si O O Si O O Si O Si O O Si Si O O Si O Si Si O Si Si O O O O O O O O O O O Si O O Si Si Hf O O Hf O Hf Hf O O O O O O Hf O Hf O O O O O Hf Hf O Hf Hf O O Hf Hf O O Hf Hf Hf O O Hf O Hf O O O O O O Hf Hf O O O Hf O Hf O O O O O O O O O O O O Hf O O O Hf Hf O O Ge Gd Ge O O O O O O O O O O O Gd Ge Ge Ge O Ge O", "tags": "11100011000100101010111111001111011110100100110001010000101110011011010122222211221222221121222212211121121121211122221212121121112111112112112111111111111111111111111", "positions_angstrom": [[7.235, 2.767, 10.387], [3.11, 5.321, 9.926], [1.692, 5.902, 10.492], [10.055, 2.446, 8.967], [4.059, 4.326, 6.017], [10.076, 6.903, 7.809], [3.129, 6.286, 13.102], [6.345, 0.337, 10.802], [9.13, 8.247, 5.93], [6.52, 6.773, 7.772], [8.006, 0.011, 5.862], [5.173, 9.74, 10.743], [5.602, 4.932, 5.951], [1.937, 6.441, 5.709], [1.336, 7.303, 9.754], [5.473, 0.71, 6.6], [6.059, 5.764, 11.964], [7.048, 4.171, 8.004], [6.68, 7.247, 12.009], [9.766, 10.467, 7.715], [9.1, 0.35, 10.148], [5.514, 8.433, 9.823], [3.988, 0.152, 10.042], [2.862, 1.086, 9.448], [4.884, 3.303, 9.35], [9.133, 6.389, 12.036], [3.003, 5.303, 5.171], [2.064, 6.485, 7.335], [8.978, 0.042, 11.734], [8.076, 1.222, 12.385], [2.34, 2.86, 9.521], [4.48, 5.862, 12.321], [3.913, 1.186, 6.444], [8.196, 7.539, 11.46], [6.438, 3.869, 9.526], [4.739, 9.325, 12.235], [1.857, 6.073, 12.079], [9.46, 9.825, 6.225], [6.264, 5.208, 10.425], [7.665, 1.368, 8.057], [1.809, 9.397, 5.967], [8.045, 7.656, 9.8], [6.841, 5.403, 6.949], [6.835, 9.361, 7.976], [8.528, 9.037, 11.994], [0.607, 3.177, 9.952], [6.793, 7.977, 8.831], [0.389, 10.054, 5.442], [3.007, 0.001, 5.734], [4.29, 8.99, 13.757], [3.948, 2.685, 5.725], [3.51, 4.066, 9.033], [1.074, 7.456, 8.17], [0.328, 6.162, 5.404], [9.141, 1.09, 8.732], [9.542, 6.713, 6.282], [2.824, 6.259, 18.402], [3.537, 4.511, 7.498], [2.312, 1.371, 12.788], [5.629, 2.385, 12.524], [0.6, 4.779, 9.973], [3.166, 1.264, 7.889], [1.465, 8.93, 7.53], [0.464, 2.633, 11.454], [5.409, 8.38, 14.77], [2.218, 7.992, 5.205], [10.478, 0.17, 12.369], [6.726, 1.73, 11.596], [8.254, 5.712, 6.169], [1.548, 0.645, 10.278], [6.946, 0.243, 7.106], [1.088, 1.152, 11.8], [9.807, 8.806, 23.391], [2.803, 2.309, 21.822], [8.052, 4.713, 23.818], [8.055, 0.899, 22.303], [9.801, 2.311, 21.82], [4.554, 0.899, 22.306], [4.569, 5.076, 18.24], [8.294, 1.108, 20.072], [2.803, 7.557, 21.806], [1.055, 9.951, 23.823], [2.142, 9.237, 19.157], [8.058, 9.955, 23.824], [9.805, 5.03, 22.003], [6.305, 8.808, 23.395], [6.303, 10.284, 22.014], [1.056, 6.145, 22.286], [4.32, 3.564, 19.68], [10.054, 6.857, 17.959], [4.551, 9.955, 23.829], [3.716, 9.013, 17.003], [9.81, 7.557, 21.803], [2.805, 3.562, 23.404], [6.304, 3.566, 23.399], [8.052, 2.269, 23.775], [2.676, 2.269, 19.69], [9.803, 3.564, 23.402], [9.806, 10.284, 22.007], [6.53, 5.836, 18.307], [4.428, 10.155, 18.537], [7.736, 4.294, 17.611], [4.556, 2.267, 23.779], [1.175, 3.716, 19.683], [6.39, 7.412, 19.599], [1.055, 0.898, 22.302], [9.772, 2.578, 19.524], [0.958, 6.603, 20.121], [1.055, 7.509, 23.762], [9.65, 7.811, 19.734], [1.055, 4.707, 23.819], [1.015, 5.276, 18.401], [9.778, 4.162, 18.066], [4.68, 8.745, 19.913], [6.305, 5.031, 21.998], [8.057, 7.515, 23.757], [6.3, 2.31, 21.819], [2.806, 5.028, 22.005], [2.962, 7.609, 19.802], [8.055, 6.148, 22.284], [6.11, 8.491, 17.747], [4.556, 4.712, 23.82], [8.188, 6.467, 20.189], [2.804, 8.806, 23.394], [0.948, 1.226, 20.172], [8.04, 10.379, 18.449], [1.05, 2.264, 23.776], [4.666, 6.243, 20.102], [0.753, 3.567, 15.152], [6.131, 0.692, 18.424], [6.307, 7.56, 21.805], [3.78, 10.347, 14.473], [1.466, 0.875, 15.562], [2.899, 0.995, 18.092], [0.19, 1.609, 17.651], [7.829, 3.545, 19.651], [4.558, 7.514, 23.757], [6.402, 1.582, 15.172], [6.108, 2.435, 19.561], [2.805, 10.282, 22.01], [7.836, 8.862, 19.723], [4.422, 1.072, 20.214], [4.555, 6.146, 22.285], [1.215, 10.193, 17.697], [9.282, 1.868, 14.986], [10.011, 9.59, 18.694], [2.272, 4.374, 15.64], [8.837, 5.256, 13.929], [7.881, 1.299, 15.932], [3.136, 7.828, 13.588], [3.011, 5.241, 14.32], [6.8, 4.87, 13.086], [8.254, 10.189, 16.477], [2.705, 4.036, 17.316], [5.834, 3.465, 17.722], [1.204, 5.824, 16.317], [8.136, 2.109, 17.53], [3.475, 2.807, 14.973], [9.407, 6.889, 15.102], [7.642, 4.339, 15.608], [5.712, 3.418, 14.472], [0.207, 2.09, 15.943], [2.818, 1.267, 14.475], [0.087, 7.247, 16.267], [4.69, 6.213, 16.47], [4.998, 7.926, 16.442], [0.856, 8.776, 16.345]]}, "structure_after_r2SCAN": {"cell_angstrom": [10.5, 10.5, 29.0], "elements": "O O Si O Si O Si O O O O Si O Si O O Si O O O O O O Si O O O O Si O O O Si Si Si O O Si O O Si O Si O O Si Si O O Si O Si Si O Si Si O O O O O O O O O O O Si O O Si Si Hf O O Hf O Hf Hf O O O O O O Hf O Hf O O O O O Hf Hf O Hf Hf O O Hf Hf O O Hf Hf Hf O O Hf O Hf O O O O O O Hf Hf O O O Hf O Hf O O O O O O O O O O O O Hf O O O Hf Hf O O Ge Gd Ge O O O O O O O O O O O Gd Ge Ge Ge O Ge O", "tags": "11100011000100101010111111001111011110100100110001010000101110011011010122222211221222221121222212211121121121211122221212121121112111112112112111111111111111111111111", "positions_angstrom": [[7.231, 2.686, 10.343], [3.092, 5.322, 9.894], [1.678, 5.892, 10.486], [10.055, 2.446, 8.967], [4.059, 4.326, 6.017], [10.076, 6.903, 7.809], [3.225, 6.154, 13.035], [6.307, 0.248, 10.817], [9.13, 8.247, 5.93], [6.52, 6.773, 7.772], [8.006, 0.011, 5.862], [5.129, 9.662, 10.708], [5.602, 4.932, 5.951], [1.937, 6.441, 5.709], [1.334, 7.3, 9.752], [5.473, 0.71, 6.6], [6.146, 5.755, 11.901], [7.048, 4.171, 8.004], [6.781, 7.231, 11.924], [9.766, 10.467, 7.715], [9.115, 0.332, 10.134], [5.484, 8.374, 9.773], [3.968, 0.097, 9.999], [2.858, 1.059, 9.432], [4.887, 3.296, 9.344], [9.223, 6.279, 11.811], [3.003, 5.303, 5.171], [2.064, 6.485, 7.335], [9.013, -0.002, 11.72], [8.059, 1.152, 12.338], [2.346, 2.846, 9.506], [4.561, 5.893, 12.179], [3.913, 1.186, 6.444], [8.294, 7.494, 11.376], [6.455, 3.827, 9.514], [4.624, 9.156, 12.137], [1.897, 6.036, 12.063], [9.46, 9.825, 6.225], [6.338, 5.188, 10.367], [7.665, 1.368, 8.057], [1.809, 9.397, 5.967], [8.089, 7.694, 9.733], [6.841, 5.403, 6.949], [6.835, 9.361, 7.976], [8.654, 8.966, 11.953], [0.628, 3.153, 9.953], [6.793, 7.977, 8.831], [0.389, 10.054, 5.442], [3.007, 0.001, 5.734], [4.394, 8.776, 13.698], [3.948, 2.685, 5.725], [3.515, 4.059, 9.034], [1.074, 7.456, 8.17], [0.328, 6.162, 5.404], [9.141, 1.09, 8.732], [9.542, 6.713, 6.282], [3.019, 5.944, 17.999], [3.537, 4.511, 7.498], [2.47, 1.172, 12.629], [5.61, 2.383, 12.445], [0.6, 4.754, 9.97], [3.166, 1.264, 7.889], [1.465, 8.93, 7.53], [0.542, 2.604, 11.464], [5.666, 8.12, 14.466], [2.218, 7.992, 5.205], [10.508, 0.163, 12.356], [6.7, 1.664, 11.568], [8.254, 5.712, 6.169], [1.512, 0.625, 10.199], [6.946, 0.243, 7.106], [1.141, 1.091, 11.76], [9.979, 8.465, 22.965], [2.975, 1.968, 21.396], [8.224, 4.372, 23.391], [8.227, 0.557, 21.876], [9.973, 1.97, 21.393], [4.726, 0.557, 21.879], [4.727, 4.733, 17.938], [8.354, 0.76, 19.642], [2.975, 7.215, 21.379], [1.227, 9.609, 23.397], [2.4, 8.98, 18.737], [8.23, 9.614, 23.397], [9.977, 4.688, 21.577], [6.477, 8.466, 22.969], [6.475, 9.942, 21.587], [1.228, 5.803, 21.859], [4.522, 3.215, 19.294], [10.217, 6.555, 17.587], [4.723, 9.613, 23.402], [4.152, 8.493, 16.742], [9.982, 7.216, 21.377], [2.977, 3.221, 22.977], [6.476, 3.224, 22.972], [8.224, 1.928, 23.348], [2.838, 2.004, 19.291], [9.975, 3.222, 22.975], [9.978, 9.942, 21.581], [6.638, 5.461, 18.062], [4.468, 9.882, 18.149], [7.917, 4.039, 17.362], [4.728, 1.926, 23.353], [1.313, 3.398, 19.355], [6.586, 7.091, 19.244], [1.227, 0.556, 21.875], [9.903, 2.265, 19.162], [1.153, 6.305, 19.713], [1.227, 7.167, 23.335], [9.804, 7.483, 19.36], [1.227, 4.366, 23.393], [1.174, 4.969, 18.071], [9.942, 3.872, 17.752], [4.902, 8.41, 19.431], [6.477, 4.689, 21.571], [8.23, 7.173, 23.33], [6.472, 1.968, 21.392], [2.978, 4.686, 21.579], [3.169, 7.308, 19.375], [8.227, 5.806, 21.857], [6.708, 7.995, 17.32], [4.728, 4.37, 23.393], [8.386, 6.112, 19.768], [2.976, 8.464, 22.967], [1.14, 0.855, 19.714], [8.098, 9.934, 18.06], [1.222, 1.923, 23.35], [4.806, 5.934, 19.729], [0.879, 3.301, 14.809], [6.238, 0.296, 17.975], [6.479, 7.219, 21.378], [3.961, 10.143, 14.455], [1.512, 0.615, 15.274], [3.013, 0.736, 17.668], [0.263, 1.38, 17.338], [7.992, 3.227, 19.34], [4.73, 7.172, 23.33], [6.477, 1.445, 14.895], [6.345, 2.037, 19.119], [2.977, 9.94, 21.583], [8.016, 8.525, 19.462], [4.573, 0.749, 19.794], [4.727, 5.805, 21.858], [1.268, 9.997, 17.464], [9.333, 1.714, 14.699], [10.106, 9.274, 18.349], [2.395, 4.066, 15.37], [9.05, 5.009, 13.68], [7.945, 1.09, 15.643], [3.205, 7.635, 13.683], [3.204, 4.92, 14.066], [6.9, 4.833, 12.982], [8.414, 9.971, 16.093], [2.76, 3.703, 17.076], [5.998, 3.166, 17.323], [1.373, 5.54, 15.989], [8.207, 1.86, 17.265], [3.579, 2.566, 14.847], [9.665, 6.732, 14.72], [7.868, 4.18, 15.39], [5.813, 3.427, 14.47], [0.271, 1.86, 15.63], [2.956, 1.028, 14.328], [0.314, 7.018, 15.94], [5.051, 5.763, 16.053], [5.458, 7.489, 16.122], [1.101, 8.538, 16.119]]}, "run_times": ["melt and quench of 2 cells with the learned potential PET-MAD, 64 runs (167 atoms): 2,115 to 6,260 s each on 4 vCPUs (AMD EPYC, Intel Xeon).", "r²SCAN relaxation in VASP, 127 runs (167 atoms): 898 to 16,058 s each on 16 vCPUs (AMD EPYC, Intel Xeon).", "HSE06 single point in VASP, 4 runs (167 atoms): 1,691 to 2,529 s each on 16 vCPUs (AMD EPYC).", "r²SCAN relaxation in VASP, with no result as it passed its time limit: 24,004 s on 16 vCPUs (AMD EPYC)."]}